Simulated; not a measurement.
{"series": "OH on the dangling bonds in a stack of SiO₂ on the polar faces of 4H-SiC", "what_changes": "the site", "about": "These values are gathered from the members' own records, and the series may have further members that aren't given here. A pair of members is compared in the methods that have both. The methods disagree on it if two put it in opposite orders, each by more than any stated margin, and it's otherwise too close to tell if one is within that margin. Signs are counted likewise. A percentage is null where the mean size is within the margin. Agreement between methods doesn't show that they're right.", "quantities": [{"quantity": "the binding energy against the free atoms or radicals, in eV, with the Fermi level at mid-gap in 4H-SiC", "methods_and_checks": ["Plane-wave PAW DFT, with waves that fade out about a cutoff of 510 eV and end at 561, the one k-point (¼, ¼, ¼) and 0.01 eV of Gaussian smearing. The meta-GGA r²SCAN and the screened hybrid HSE06 each relaxed all the atoms, at a fixed lattice. The learned potential PET-MAD proposed the forms. Each defect is in its lowest held charge, and a group such as OH is whole unless a note says otherwise. A layer's band edges are calculated apart, in the same functional on a k-mesh, and lined up by the potential at its inner atoms. They are the bulk material's, and lack a thin layer's confinement, though a monolayer's are those of the lone sheet. A crystal's have r²SCAN's shift from spin–orbit coupling, which nothing else has, and a glass's lie in the tails of its bands. Against 10 measured activation energies of H₂'s reaction with dangling bonds and of the H's loss, with zero-point terms, HSE06 was 0.35 eV off on average (16% of their size). That missed our marks, but beat predicting no change between like cases. The others' mean misses were: HISS 0.36 eV (17%), r²SCAN 0.39 eV (18%). At the Si and Ge of a channel, its barriers counted from H₂ in the gas were on average 0.33 eV too low (21%), and its energies to free an H atom 0.48 eV too high (18%). Some of the measured barriers count from H₂ dissolved in the oxide, which could move that first error by 0.1 eV (6%) either way. Those are all in Si, SiGe, SiC or SiO₂, and no other material's, passivant's or step's energy was checked. r²SCAN's anharmonic X–H stretches were on average 2.6% from 12 measured ones, some of them on free surfaces. That failed our check, as it did no better between like cases than predicting no change. Against 10 measured levels of dangling bonds at Si and SiC under SiO₂, HSE06 was 0.58 eV off on average (28% of the gap). That failed our check, as it did no better between like cases than predicting no change. On Si its +1/0 levels were on average 0.31 eV too low (28%), and its 0/−1 levels 0.13 eV too high (12%). On SiC those of a C adatom over a second-layer C, which may not be the measured centre, were 2.01 eV too high (62%). On the hollow site, which was tried afterwards, its +1/0 level was 0.43 eV too low (13%), and its 0/−1 level 0.92 eV too high (28%). Against 46 measured levels of main-group defects in bulk crystals, placed in the middle of such stacks' channels, HSE06 gave a value for 43, and was 0.13 eV off on average (7% of the gap). That missed our marks, but beat predicting no change between like cases. Against 24 measured levels of transition metals placed likewise, HSE06 was 0.18 eV off on average (13% of the gap). That passed our check. Against 9 measured levels in insulators, which are less surely assigned, HSE06 gave a value for 7, and was 0.54 eV off on average (8% of the insulator's calculated gap), mostly too low. That missed our marks, but beat predicting no change between like cases. Against 36 measured valence offsets at insulators, HSE06 was 0.73 eV off on average (36% of their size), mostly too low. That missed our marks, but beat predicting no change between like cases. HSE06's isotropic hyperfine couplings were a median of 22% from 9 measured ones. That missed our marks, but beat predicting no change between like cases. For SiO₂ on the polar faces of 4H-SiC, the HSE06 barrier for holes from 4H-SiC into amorphous SiO₂, at its (0001) face, is 0.64 eV (23%) under the median of 4 laboratories' measurements, which span 1.1 eV. For SiO₂ on the polar faces of 4H-SiC, the HSE06 barrier for electrons from the valence edge of 4H-SiC into amorphous SiO₂, at its (0001) face, is 0.72 eV (12%) under one laboratory's measurement."], "members": [{"member": "a dangling bond on C, backed by three Si (a C adatom over a second-layer C), at H182, 0.4 Å into the amorphous SiO₂ from interface 1, the Si face, (0001), of 4H-SiC under SiO₂", "note": "At mid-gap HSE06 has the charge +1 when bare, and 0 with the passivant. The stack was built round an H atom at this site, so a larger passivant may have less room than one that was there as the insulator grew. With the passivant: In HSE06's charge +2 and +1 every held start rebonded, so that the defect left the site at which it was made, or spread into the glass. A level to a charge that stayed includes that rearrangement, which needn't be undone when the carrier returns.", "HSE06": 3.25, "HISS": 3.14, "r²SCAN": 3.41}, {"member": "a dangling bond on C, backed by three Si, at H185, 1.0 Å into the 4H-SiC from interface 2, the C face, (000-1), of 4H-SiC under SiO₂", "note": "The stack was built round an H atom at this site, so a larger passivant may have less room than one that was there as the insulator grew.", "HSE06": 3.0, "HISS": 3.0, "r²SCAN": 3.01}, {"member": "a dangling bond on C, backed by three Si, at H186, 0.9 Å into the 4H-SiC from interface 2, the C face, (000-1), of 4H-SiC under SiO₂", "note": "The stack was built round an H atom at this site, so a larger passivant may have less room than one that was there as the insulator grew.", "HSE06": 2.67, "HISS": 2.67, "r²SCAN": 2.63}, {"member": "a dangling bond on C, backed by three Si, at H187, 0.9 Å into the 4H-SiC from interface 2, the C face, (000-1), of 4H-SiC under SiO₂", "note": "The stack was built round an H atom at this site, so a larger passivant may have less room than one that was there as the insulator grew.", "HSE06": 3.22, "HISS": 3.18, "r²SCAN": 3.24}, {"member": "a dangling bond on O, backed by one Si, at H191, 3.3 Å into the amorphous SiO₂ from interface 1, the Si face, (0001), of 4H-SiC under SiO₂", "note": "At mid-gap HSE06 has the charge −1 when bare, and 0 with the passivant. The stack was built round an H atom at this site, so a larger passivant may have less room than one that was there as the insulator grew.", "HSE06": 1.6, "HISS": 1.67, "r²SCAN": 1.46}, {"member": "a dangling bond on Si, backed by three C, at H183, 0.8 Å into the 4H-SiC from interface 1, the Si face, (0001), of 4H-SiC under SiO₂", "note": "At mid-gap HSE06 has the charge +1 when bare, and 0 with the passivant. The stack was built round an H atom at this site, so a larger passivant may have less room than one that was there as the insulator grew.", "HSE06": 4.53, "HISS": 4.67, "r²SCAN": 4.81}, {"member": "a dangling bond on Si, backed by three O, at H189, 4.6 Å into the amorphous SiO₂ from interface 1, the Si face, (0001), of 4H-SiC under SiO₂", "note": "At mid-gap HSE06 has the charge +1 when bare, and 0 with the passivant. The stack was built round an H atom at this site, so a larger passivant may have less room than one that was there as the insulator grew.", "HSE06": 5.37, "HISS": 5.41, "r²SCAN": 5.75}], "agreement": {"margin": 0.05, "all methods": {"on_each_member's_sign": {"agree": 7, "disagree": 0}, "on_each_pair's_order": {"agree": 20, "disagree": 0, "too_close_to_tell": 1}}, "HISS against HSE06": {"on_each_member's_sign": {"agree": 7, "disagree": 0}, "on_each_pair's_order": {"agree": 20, "disagree": 0, "too_close_to_tell": 1}, "mean_difference": 0.0143, "mean_absolute_difference_as_percent_of_the_mean_size": 1.7, "mean_absolute_difference_in_changes_between_members_as_percent_of_their_mean_size": 6.6}, "r²SCAN against HSE06": {"on_each_member's_sign": {"agree": 7, "disagree": 0}, "on_each_pair's_order": {"agree": 20, "disagree": 0, "too_close_to_tell": 1}, "mean_difference": 0.0957, "mean_absolute_difference_as_percent_of_the_mean_size": 4.4, "mean_absolute_difference_in_changes_between_members_as_percent_of_their_mean_size": 15.4}}}, {"quantity": "the energy that passivation takes up, in eV, with atoms exchanged with their elements and the Fermi level at mid-gap in 4H-SiC", "methods_and_checks": ["Plane-wave PAW DFT, with waves that fade out about a cutoff of 510 eV and end at 561, the one k-point (¼, ¼, ¼) and 0.01 eV of Gaussian smearing. The meta-GGA r²SCAN and the screened hybrid HSE06 each relaxed all the atoms, at a fixed lattice. The learned potential PET-MAD proposed the forms. Each defect is in its lowest held charge, and a group such as OH is whole unless a note says otherwise. A layer's band edges are calculated apart, in the same functional on a k-mesh, and lined up by the potential at its inner atoms. They are the bulk material's, and lack a thin layer's confinement, though a monolayer's are those of the lone sheet. A crystal's have r²SCAN's shift from spin–orbit coupling, which nothing else has, and a glass's lie in the tails of its bands. Against 10 measured activation energies of H₂'s reaction with dangling bonds and of the H's loss, with zero-point terms, HSE06 was 0.35 eV off on average (16% of their size). That missed our marks, but beat predicting no change between like cases. The others' mean misses were: HISS 0.36 eV (17%), r²SCAN 0.39 eV (18%). At the Si and Ge of a channel, its barriers counted from H₂ in the gas were on average 0.33 eV too low (21%), and its energies to free an H atom 0.48 eV too high (18%). Some of the measured barriers count from H₂ dissolved in the oxide, which could move that first error by 0.1 eV (6%) either way. Those are all in Si, SiGe, SiC or SiO₂, and no other material's, passivant's or step's energy was checked. r²SCAN's anharmonic X–H stretches were on average 2.6% from 12 measured ones, some of them on free surfaces. That failed our check, as it did no better between like cases than predicting no change. Against 10 measured levels of dangling bonds at Si and SiC under SiO₂, HSE06 was 0.58 eV off on average (28% of the gap). That failed our check, as it did no better between like cases than predicting no change. On Si its +1/0 levels were on average 0.31 eV too low (28%), and its 0/−1 levels 0.13 eV too high (12%). On SiC those of a C adatom over a second-layer C, which may not be the measured centre, were 2.01 eV too high (62%). On the hollow site, which was tried afterwards, its +1/0 level was 0.43 eV too low (13%), and its 0/−1 level 0.92 eV too high (28%). Against 46 measured levels of main-group defects in bulk crystals, placed in the middle of such stacks' channels, HSE06 gave a value for 43, and was 0.13 eV off on average (7% of the gap). That missed our marks, but beat predicting no change between like cases. Against 24 measured levels of transition metals placed likewise, HSE06 was 0.18 eV off on average (13% of the gap). That passed our check. Against 9 measured levels in insulators, which are less surely assigned, HSE06 gave a value for 7, and was 0.54 eV off on average (8% of the insulator's calculated gap), mostly too low. That missed our marks, but beat predicting no change between like cases. Against 36 measured valence offsets at insulators, HSE06 was 0.73 eV off on average (36% of their size), mostly too low. That missed our marks, but beat predicting no change between like cases. HSE06's isotropic hyperfine couplings were a median of 22% from 9 measured ones. That missed our marks, but beat predicting no change between like cases. For SiO₂ on the polar faces of 4H-SiC, the HSE06 barrier for holes from 4H-SiC into amorphous SiO₂, at its (0001) face, is 0.64 eV (23%) under the median of 4 laboratories' measurements, which span 1.1 eV. For SiO₂ on the polar faces of 4H-SiC, the HSE06 barrier for electrons from the valence edge of 4H-SiC into amorphous SiO₂, at its (0001) face, is 0.72 eV (12%) under one laboratory's measurement."], "members": [{"member": "a dangling bond on C, backed by three Si (a C adatom over a second-layer C), at H182, 0.4 Å into the amorphous SiO₂ from interface 1, the Si face, (0001), of 4H-SiC under SiO₂", "note": "At mid-gap HSE06 has the charge +1 when bare, and 0 with the passivant. The stack was built round an H atom at this site, so a larger passivant may have less room than one that was there as the insulator grew. With the passivant: In HSE06's charge +2 and +1 every held start rebonded, so that the defect left the site at which it was made, or spread into the glass. A level to a charge that stayed includes that rearrangement, which needn't be undone when the carrier returns.", "HSE06": -2.86, "HISS": -2.91, "r²SCAN": -2.96}, {"member": "a dangling bond on C, backed by three Si, at H185, 1.0 Å into the 4H-SiC from interface 2, the C face, (000-1), of 4H-SiC under SiO₂", "note": "The stack was built round an H atom at this site, so a larger passivant may have less room than one that was there as the insulator grew.", "HSE06": -2.61, "HISS": -2.77, "r²SCAN": -2.56}, {"member": "a dangling bond on C, backed by three Si, at H186, 0.9 Å into the 4H-SiC from interface 2, the C face, (000-1), of 4H-SiC under SiO₂", "note": "The stack was built round an H atom at this site, so a larger passivant may have less room than one that was there as the insulator grew.", "HSE06": -2.28, "HISS": -2.44, "r²SCAN": -2.18}, {"member": "a dangling bond on C, backed by three Si, at H187, 0.9 Å into the 4H-SiC from interface 2, the C face, (000-1), of 4H-SiC under SiO₂", "note": "The stack was built round an H atom at this site, so a larger passivant may have less room than one that was there as the insulator grew.", "HSE06": -2.83, "HISS": -2.96, "r²SCAN": -2.79}, {"member": "a dangling bond on O, backed by one Si, at H191, 3.3 Å into the amorphous SiO₂ from interface 1, the Si face, (0001), of 4H-SiC under SiO₂", "note": "At mid-gap HSE06 has the charge −1 when bare, and 0 with the passivant. The stack was built round an H atom at this site, so a larger passivant may have less room than one that was there as the insulator grew.", "HSE06": -1.21, "HISS": -1.44, "r²SCAN": -1.01}, {"member": "a dangling bond on Si, backed by three C, at H183, 0.8 Å into the 4H-SiC from interface 1, the Si face, (0001), of 4H-SiC under SiO₂", "note": "At mid-gap HSE06 has the charge +1 when bare, and 0 with the passivant. The stack was built round an H atom at this site, so a larger passivant may have less room than one that was there as the insulator grew.", "HSE06": -4.14, "HISS": -4.44, "r²SCAN": -4.36}, {"member": "a dangling bond on Si, backed by three O, at H189, 4.6 Å into the amorphous SiO₂ from interface 1, the Si face, (0001), of 4H-SiC under SiO₂", "note": "At mid-gap HSE06 has the charge +1 when bare, and 0 with the passivant. The stack was built round an H atom at this site, so a larger passivant may have less room than one that was there as the insulator grew.", "HSE06": -4.98, "HISS": -5.19, "r²SCAN": -5.3}], "agreement": {"margin": 0.05, "all methods": {"on_each_member's_sign": {"agree": 7, "disagree": 0}, "on_each_pair's_order": {"agree": 20, "disagree": 0, "too_close_to_tell": 1}}, "HISS against HSE06": {"on_each_member's_sign": {"agree": 7, "disagree": 0}, "on_each_pair's_order": {"agree": 20, "disagree": 0, "too_close_to_tell": 1}, "mean_difference": -0.177, "mean_absolute_difference_as_percent_of_the_mean_size": 5.9, "mean_absolute_difference_in_changes_between_members_as_percent_of_their_mean_size": 6.5}, "r²SCAN against HSE06": {"on_each_member's_sign": {"agree": 7, "disagree": 0}, "on_each_pair's_order": {"agree": 20, "disagree": 0, "too_close_to_tell": 1}, "mean_difference": -0.0357, "mean_absolute_difference_as_percent_of_the_mean_size": 4.9, "mean_absolute_difference_in_changes_between_members_as_percent_of_their_mean_size": 15.4}}}, {"quantity": "the level +1/0 with the passivant, in eV over the valence edge of 4H-SiC", "methods_and_checks": ["Plane-wave PAW DFT, with waves that fade out about a cutoff of 510 eV and end at 561, the one k-point (¼, ¼, ¼) and 0.01 eV of Gaussian smearing. The meta-GGA r²SCAN and the screened hybrid HSE06 each relaxed all the atoms, at a fixed lattice. The learned potential PET-MAD proposed the forms. Each defect is in its lowest held charge, and a group such as OH is whole unless a note says otherwise. A layer's band edges are calculated apart, in the same functional on a k-mesh, and lined up by the potential at its inner atoms. They are the bulk material's, and lack a thin layer's confinement, though a monolayer's are those of the lone sheet. A crystal's have r²SCAN's shift from spin–orbit coupling, which nothing else has, and a glass's lie in the tails of its bands. Against 10 measured activation energies of H₂'s reaction with dangling bonds and of the H's loss, with zero-point terms, HSE06 was 0.35 eV off on average (16% of their size). That missed our marks, but beat predicting no change between like cases. The others' mean misses were: HISS 0.36 eV (17%), r²SCAN 0.39 eV (18%). At the Si and Ge of a channel, its barriers counted from H₂ in the gas were on average 0.33 eV too low (21%), and its energies to free an H atom 0.48 eV too high (18%). Some of the measured barriers count from H₂ dissolved in the oxide, which could move that first error by 0.1 eV (6%) either way. Those are all in Si, SiGe, SiC or SiO₂, and no other material's, passivant's or step's energy was checked. r²SCAN's anharmonic X–H stretches were on average 2.6% from 12 measured ones, some of them on free surfaces. That failed our check, as it did no better between like cases than predicting no change. Against 10 measured levels of dangling bonds at Si and SiC under SiO₂, HSE06 was 0.58 eV off on average (28% of the gap). That failed our check, as it did no better between like cases than predicting no change. On Si its +1/0 levels were on average 0.31 eV too low (28%), and its 0/−1 levels 0.13 eV too high (12%). On SiC those of a C adatom over a second-layer C, which may not be the measured centre, were 2.01 eV too high (62%). On the hollow site, which was tried afterwards, its +1/0 level was 0.43 eV too low (13%), and its 0/−1 level 0.92 eV too high (28%). Against 46 measured levels of main-group defects in bulk crystals, placed in the middle of such stacks' channels, HSE06 gave a value for 43, and was 0.13 eV off on average (7% of the gap). That missed our marks, but beat predicting no change between like cases. Against 24 measured levels of transition metals placed likewise, HSE06 was 0.18 eV off on average (13% of the gap). That passed our check. Against 9 measured levels in insulators, which are less surely assigned, HSE06 gave a value for 7, and was 0.54 eV off on average (8% of the insulator's calculated gap), mostly too low. That missed our marks, but beat predicting no change between like cases. Against 36 measured valence offsets at insulators, HSE06 was 0.73 eV off on average (36% of their size), mostly too low. That missed our marks, but beat predicting no change between like cases. HSE06's isotropic hyperfine couplings were a median of 22% from 9 measured ones. That missed our marks, but beat predicting no change between like cases. For SiO₂ on the polar faces of 4H-SiC, the HSE06 barrier for holes from 4H-SiC into amorphous SiO₂, at its (0001) face, is 0.64 eV (23%) under the median of 4 laboratories' measurements, which span 1.1 eV. For SiO₂ on the polar faces of 4H-SiC, the HSE06 barrier for electrons from the valence edge of 4H-SiC into amorphous SiO₂, at its (0001) face, is 0.72 eV (12%) under one laboratory's measurement."], "members": [{"member": "a dangling bond on C, backed by three Si (a C adatom over a second-layer C), at H182, 0.4 Å into the amorphous SiO₂ from interface 1, the Si face, (0001), of 4H-SiC under SiO₂", "note": "In HSE06 these two charges are never the lowest together. The stack was built round an H atom at this site, so a larger passivant may have less room than one that was there as the insulator grew. With the passivant: In HSE06's charge +2 and +1 every held start rebonded, so that the defect left the site at which it was made, or spread into the glass. A level to a charge that stayed includes that rearrangement, which needn't be undone when the carrier returns.", "HSE06": 0.63, "HISS": 0.92, "TASK": 0.13, "r²SCAN": 0.35}, {"member": "a dangling bond on C, backed by three Si, at H187, 0.9 Å into the 4H-SiC from interface 2, the C face, (000-1), of 4H-SiC under SiO₂", "note": "The stack was built round an H atom at this site, so a larger passivant may have less room than one that was there as the insulator grew.", "HSE06": 0.0, "HISS": 0.02, "TASK": -0.15, "r²SCAN": -0.06}], "agreement": {"margin": 0.05, "HISS against HSE06": {"on_each_member's_sign": {"agree": 1, "disagree": 0, "too_close_to_tell": 1}, "on_each_pair's_order": {"agree": 1, "disagree": 0}, "mean_difference": 0.155, "mean_absolute_difference_as_percent_of_the_mean_size": 49.2, "mean_absolute_difference_in_changes_between_members_as_percent_of_their_mean_size": 42.9}, "TASK against HSE06": {"on_each_member's_sign": {"agree": 1, "disagree": 0, "too_close_to_tell": 1}, "on_each_pair's_order": {"agree": 1, "disagree": 0}, "mean_difference": -0.325, "mean_absolute_difference_as_percent_of_the_mean_size": 103.2, "mean_absolute_difference_in_changes_between_members_as_percent_of_their_mean_size": 55.6}, "r²SCAN against HSE06": {"on_each_member's_sign": {"agree": 1, "disagree": 0, "too_close_to_tell": 1}, "on_each_pair's_order": {"agree": 1, "disagree": 0}, "mean_difference": -0.17, "mean_absolute_difference_as_percent_of_the_mean_size": 54.0, "mean_absolute_difference_in_changes_between_members_as_percent_of_their_mean_size": 34.9}}}]}